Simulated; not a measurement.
{"formula": "Ba5YTe6", "space_group": "C2/m", "property": "orbital make-up of the electronic states", "method": {"name": "r²SCAN+rVV10, with Löwdin's projections of the states", "program": "our DFT code", "known_error": "In our tests on 61 crystals, our DFT code and VASP agreed within 0.05 eV on a centre and 1 point on a share nine times in ten, but another choice of orbitals often changes a share by 10 to 60% of itself, and typically moves a centre by 0.1 eV, or by 0.3 for an early metal's d and 0.7 for a metal's p."}, "notes": ["Our DFT code projects the states on free atoms' orbitals, made orthogonal by Löwdin's method, and our own script averages over energy, so counts and shares are approximate.", "A shell's centre is the mean energy of the middle 80% of its filled states, over all its element's atoms, and its marks are the means around their 10% and 90% points. Its count includes its share of the bonds, so a formally empty shell has one too.", "Energies are from the Fermi level, and states are counted down to −17 eV. A shell may have gaps between its marks, so its centre is a mean and needn't be a level. Weight in a distant band can pull a mark far out, and the centre too.", "Densities of states are of both spins, and are converged to about 5%, except beside narrow peaks and in dips. Those at the Fermi level are averaged over about 0.1 eV, so beside a steep edge they take in its tail.", "The rest of the states lies in shells that aren't named, such as most elements' outer s, or in no orbital, as between the atoms. Most metals' empty p shells aren't projected on, so their neighbours' counts and shares take in part of that weight.", "The empty d shell of Ba is projected on for the shares, and not for the counts.", "The d shells of Ba and Y are wide enough to take in part of the neighbours' states, so their weight in the filled states and at the Fermi level can be too high.", "These states are calculated without spin–orbit coupling, which would split Ba 5p and Te 5p."], "values": {"filled_shells": {"Ba 5p": {"electrons_per_atom": 6.0, "centre_eV": -14.68, "lower_mark_eV": -14.9, "upper_mark_eV": -14.1}, "Y 4d": {"electrons_per_atom": 1.9, "centre_eV": null, "lower_mark_eV": null, "upper_mark_eV": -0.8}, "Te 5s": {"electrons_per_atom": 1.8, "centre_eV": -11.72, "lower_mark_eV": -12.8, "upper_mark_eV": -11.5}, "Te 5p": {"electrons_per_atom": 5.3, "centre_eV": -3.41, "lower_mark_eV": -4.3, "upper_mark_eV": -2.7}}, "states_at_the_fermi_level_per_eV_per_atom": 0.26, "mean_states_per_eV_per_atom_in_ranges_from_the_fermi_level": {"−1.5 to 0 eV": 0.056, "−0.3 to 0 eV": 0.2, "0 to 0.3 eV": 0.34, "0 to 1.5 eV": 0.62}, "shares_at_the_fermi_level_percent": {"Ba 5d": 67, "Y 4d": 22, "Te 5p": 6, "the rest": 5}, "states_at_the_fermi_level_per_eV_per_atom_of_its_element": {"Ba 5d": 0.41, "Y 4d": 0.68, "Te 5s": 0.001, "Te 5p": 0.029}}, "structure": {"cell": {"a": 8.393, "b": 14.511, "c": 8.362, "beta": 109.58}, "sites": [["Ba", "2a", 0, 0, 0], ["Ba", "4g", 0, 0.3269, 0], ["Ba", "4h", 0, 0.1649, 0.5], ["Y", "2d", 0, 0.5, 0.5], ["Te", "4i", 0.2719, 0, 0.739], ["Te", "8j", 0.2324, 0.3449, 0.7336]], "relaxed_in": "r²SCAN+rVV10", "starting_structure": "a calculated one from the Alexandria database"}, "ground_state": {"method": "r²SCAN+rVV10", "program": "our DFT code", "energy_above_hull_meV_per_atom": 31, "magnetic_order": "none"}, "notes_on_the_results": {"notes": ["Part of Y 4d lies far down, among the s bands, which pull its lower mark down to −9.2 eV, and can pull its centre too, which comes out at −3.65 eV, so neither is given as a value.", "Within 1.5 eV of the Fermi level the density of states, per eV and atom and averaged over about 0.1 eV, is highest (1.00) at the upper end of that range. Unaveraged, it is under 0.002, as in a gap or a very light band, from about −2.25 to −0.55 eV.", "The remaining notes are on the crystal's structure and ground state.", "The ground state's Fermi level lies about 0.5 eV above a gap of about 1.7 eV, with 1 electron between them for every 12 atoms."]}, "run_times": {"this_property": ["Our DFT code, r²SCAN+rVV10 single point with density of states, 2 runs (12 atoms, 5×5×5 k-mesh, 900-point k-mesh for the density of states): 83 to 95 s each on 16 vCPUs (AMD EPYC).", "Of these, the runs added for the analysis of the shells (methods run: r²SCAN+rVV10) used 22 vCPU-minutes.", "Of these, the runs added for the analysis of the Fermi level (methods run: r²SCAN+rVV10) used 25 vCPU-minutes.", "A calculation may also rest on runs that weren't added for it."]}}